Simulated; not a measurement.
{"formula": "KMgCrSe3", "space_group": "P2_1/m", "property": "Bader charges", "method": {"name": "r²SCAN+rVV10, with Bader's analysis of the density", "program": "our DFT code", "known_error": "In our tests on over 100 crystals, our DFT code's and VASP's mean charges of an element differed by 0.01 e in the median, and by about 0.3 e at most, in perchlorates, where our DFT code's match a calculation with all the electrons."}, "notes": ["Sites are numbered by element in the order of the structure's list, and are given only where an element's atoms differ by 0.05 e or more.", "A Bader charge is not an oxidation state: in a salt it's usually smaller, and in an alloy it also counts how the atoms share the space.", "Our own script averages the atoms' charges, and gives any maximum of the density on a bond between two like atoms of a non-metal or metalloid to those atoms.", "The remaining notes are on the crystal's structure and ground state.", "Without a U, the gap in r²SCAN+rVV10 of a compound with moments on an open d shell can be several times too narrow.", "r²SCAN+rVV10 can choose the wrong magnetic order, or give one to a crystal that really has none."], "caution": "The crystal's structure or ground state is in some doubt; see the notes after the results.", "values": {"mean_charges_e": {"K": 0.82, "Mg": 1.63, "Cr": 1.24, "Se": -1.23}, "charges_of_unlike_sites_e": {"Se1": -1.23, "Se2": -0.91, "Se3": -1.56}, "mean_basin_volumes_Å3": {"K": 22.0, "Mg": 6.0, "Cr": 11.6, "Se": 36.4}}, "structure": {"cell": {"a": 8.319, "b": 3.934, "c": 9.768, "beta": 110.43}, "sites": [["K", "2e", 0.2307, 0.25, 0.2472], ["Mg", "2e", 0.0913, 0.25, 0.6211], ["Cr", "2e", 0.669, 0.25, 0.1317], ["Se", "2e", 0.1258, 0.25, 0.8819], ["Se", "2e", 0.5271, 0.25, 0.8626], ["Se", "2e", 0.7657, 0.25, 0.4491]], "relaxed_in": "r²SCAN+rVV10", "starting_structure": "a calculated one from the Open Quantum Materials Database"}, "ground_state": {"method": "r²SCAN+rVV10", "program": "our DFT code", "energy_above_hull_meV_per_atom": 78, "magnetic_order": "ferromagnetic", "kind_of_order_is_decided_in_this_method": false}, "notes_on_the_results": {"notes": ["The remaining notes are on the crystal's structure and ground state.", "The magnetic order is undecided, since the lowest states are too close to rank with confidence.", "The gap depends on the order: in r²SCAN+rVV10 and on the same k-points, another state, with opposed spins and no net moment, has a gap that is 0.26 eV wider."]}, "run_times": {"this_property": ["Our DFT code, r²SCAN+rVV10 single point with Bader charges (12 atoms, 140 k-points, spin-polarised): 18 s on 16 vCPUs (AMD EPYC)."]}}